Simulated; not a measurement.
{"material": "amorphous Fe₄₀Ni₄₀B₂₀", "nominal_atomic_percent": {"B": 20.0, "Fe": 40.0, "Ni": 40.0}, "how_its_cells_were_made": "The learned potential PET-OMat-S 1.0 cooled 4 melts of about 100 atoms (starting temperature 2600 to 2800 K) at 72 to 77 K/ps, with its pressure corrected to DFT's, to 45% of their starting temperature, and then to 300 K in a few ps. VASP, in r²SCAN at one k-point, with collinear spin from a ferromagnetic start, then relaxed each glass's atoms and volume at 0 K. So fast a quench leaves more disorder than a real glass has, and the composition may really crystallise or unmix.", "cell": "Number 2 of 4. One cell's values scatter about the glass's.", "atoms_in_the_cell": {"B": 20, "Fe": 40, "Ni": 40}, "structure": {"method": "A learned potential's quench, relaxed in r²SCAN by VASP.", "cubic_cell_side_angstrom": 10.064, "positions_angstrom": {"B": [[0.67, 4.14, 0.58], [4.54, 9.21, 1.29], [9.37, 2.65, 7.23], [7.68, 8.28, 6.92], [6.28, 6.82, 1.81], [0.58, 6.38, 5.66], [8.0, 5.18, 4.26], [2.59, 1.14, 8.97], [1.17, 4.02, 2.49], [2.58, 4.83, 7.8], [6.35, 5.61, 7.86], [6.4, 4.54, 3.77], [0.61, 2.66, 5.98], [3.43, 3.04, 0.54], [9.65, 6.84, 9.61], [0.78, 0.37, 2.12], [7.51, 0.02, 6.71], [3.47, 8.56, 7.03], [9.91, 7.85, 5.07], [2.51, 6.82, 1.86]], "Fe": [[5.01, 5.13, 2.22], [7.26, 2.32, 6.39], [4.84, 2.91, 6.68], [8.76, 7.25, 3.26], [5.39, 9.08, 6.83], [7.98, 8.79, 4.95], [6.43, 6.61, 3.93], [1.47, 7.34, 3.62], [7.89, 9.71, 0.56], [0.2, 2.06, 3.5], [8.6, 6.36, 5.86], [4.15, 4.75, 9.33], [2.38, 1.0, 3.2], [2.37, 5.5, 5.72], [0.36, 6.07, 1.64], [0.57, 4.61, 7.03], [8.3, 4.47, 7.82], [8.78, 0.16, 2.9], [3.87, 9.27, 9.2], [4.43, 4.56, 4.68], [4.83, 0.56, 2.95], [1.6, 0.87, 5.59], [1.69, 9.19, 8.03], [9.16, 1.16, 5.54], [1.59, 7.62, 10.02], [3.89, 6.96, 0.38], [3.38, 9.49, 4.84], [7.61, 5.12, 2.13], [7.49, 2.4, 9.75], [9.5, 1.2, 0.73], [5.1, 7.27, 8.37], [1.51, 2.35, 1.29], [9.67, 9.21, 6.72], [0.04, 5.2, 3.9], [7.99, 3.0, 3.69], [5.47, 3.1, 0.99], [2.48, 8.99, 1.96], [6.7, 8.92, 2.52], [3.46, 3.11, 2.63], [4.06, 7.08, 5.27]], "Ni": [[5.75, 0.53, 0.33], [6.65, 4.58, 5.82], [0.19, 7.01, 7.63], [7.03, 9.11, 8.57], [0.56, 9.46, 4.06], [8.14, 7.27, 0.87], [7.18, 1.67, 1.94], [1.39, 0.1, 0.08], [9.24, 3.42, 1.69], [8.63, 0.97, 8.19], [3.49, 0.68, 7.16], [4.39, 7.61, 2.71], [6.14, 3.71, 8.41], [2.7, 5.41, 3.3], [2.13, 3.26, 9.12], [3.64, 2.04, 4.85], [3.49, 0.99, 0.94], [8.78, 5.1, 10.06], [0.92, 1.43, 7.83], [1.08, 5.43, 9.2], [2.51, 3.07, 6.75], [5.59, 8.79, 4.52], [9.56, 8.8, 9.19], [2.79, 6.86, 7.97], [0.02, 8.62, 1.58], [9.02, 3.79, 5.54], [4.29, 2.14, 9.02], [2.52, 4.86, 1.04], [9.76, 3.08, 9.22], [5.63, 2.73, 3.64], [6.11, 1.12, 8.02], [6.29, 5.67, 0.01], [1.78, 3.48, 4.48], [5.95, 8.15, 0.37], [4.51, 5.26, 7.01], [7.07, 0.86, 4.22], [5.42, 0.9, 5.65], [7.87, 6.84, 8.38], [1.77, 8.04, 5.93], [6.33, 6.95, 6.3]]}}, "density": {"method": "The volume that VASP's r²SCAN gave after the learned potential's quench.", "known_error": "Against 31 measured amorphous metals it was 3% high on average, and its root-mean-square error in a change was 9%.", "g_per_cm3": 7.82}}